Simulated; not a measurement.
{"what": "the O 1s, Ga 2p, In 3d and As 3d XPS lines at a defect", "defect": "O in place of As", "passivant": "H", "place": "4.4 Å into the In₀.₅Ga₀.₅As from interface 1, the upper As-terminated (001) face of In₀.₅Ga₀.₅As under Al₂O₃", "stack": "Al₂O₃ on As-terminated In₀.₅Ga₀.₅As(001)", "model": "The clean cell has 247 atoms and is 11.8 × 11.7 Å in the plane. It repeats 20 Å of In₀.₅Ga₀.₅As and 12 Å of amorphous Al₂O₃, with no vacuum. The cell is a periodic stack of 20 Å of In₀.₅Ga₀.₅As(001), at its own r²SCAN lattice in the plane, and 12 Å of amorphous Al₂O₃, of about 3.2 g/cm³. The alloy is ordered, with In and Ga in alternate planes that are normal to the interface. The channel's two faces have 13 As–Al and 4 As–H bonds, and 4 As–As between their own atoms. The film has just enough oxygen to close every shell. The learned potentials NEP89 and PET-MAD melted the film and cooled it over about 110 ps, with restraints that kept the faces' chosen bonds, the layers and a small dipole, and kept it from crystallising. It was chosen from several such quenches for a clean gap and a weak field in the channel, in r²SCAN. r²SCAN made and undid 12 defects in it, to let it settle, and relaxed its atoms and its period. A real interface has many local structures, and this is only one model. Its faces' As was allowed to bond to the film's metal but not to O, which sets a large dipole. Seven As atoms there are threefold. In HSE06 the film's bands, and probably its defects' levels with them, lie 1.7 eV lower against the channel than on a cation-terminated (001) face, and the barrier for electrons is 1.1 eV in place of 2.8. Measured barriers are nearer the latter.", "method": "XPS binding energies by ΔSCF in VASP 6.6.1, with plane waves to 420 eV and PAW potentials, in the screened hybrid HSE06, the meta-GGA r²SCAN and the GGA PBEsol, each self-consistent. A binding energy is the total energy with one core electron taken from one atom, less the ground state's, with the atoms held. The valence electrons relax about the hole. The hole is spherical and has no spin, and the other core electrons are frozen, so there are no multiplets, spin–orbit splittings, satellites or widths. The structures were relaxed beforehand in our DFT code's HSE06. The runs have the one k-point (¼, ¼, ¼). The electron leaves the cell, and the hole's periodic images are removed by this study's own solution of Komsa and Pasquarello's model, with the layers' calculated optical permittivities. That leaves a lone hole at its nearest interface, with the thick layer on each side going on for ever, and with any layer of under 8.5 Å between them as it is. No layer has free carriers. The defect has the lowest form that a search found near its site, from starts that were built by rule or proposed by learned potentials. It's named as it was built, and its bonds show what it became. Only a few of the added and near atoms have a hole. Most near ones were picked for a bond to an added atom or for the largest change of their potential in our DFT code, so they aren't typical. Each charge has the spin that a search for lower electronic states found in our DFT code, and keeps it with the hole. Of the charges that stayed at the defect, those given are up to three that HSE06 has lowest as the Fermi level crosses the gap of In₀.₅Ga₀.₅As, with the one at its top, and the neutral one of a bare O vacancy. None under −4 was tried, and those over +4 only for some impurities and added protons. The defect's own images are removed by that model too, with static permittivities, and its cell is lined up with the clean stack at the far atoms. The PAW files are Al_GW, As_GW, Ga_d, H, In_d and O. VASP's warning from BRMIX comes once, as a charged cell's run starts from neutral atoms' densities, and is harmless there. Where mixing didn't settle, a run went on by direct minimisation, and any error from FEXCP is that first try's.", "known_errors": "Against measurements, this study's HSE06 values (r²SCAN's at metals) were off on average by 0.32 eV (28.4%) in 55 shifts of atoms at interfaces or defects (with the right sign in 50 of the 51 of 0.3 eV or more), 0.33 eV (12.1%) in 16 shifts between layers (with the right sign in 16 of the 16 of 0.3 eV or more) and 0.42 eV (42% of a typical shift of 1 eV) in 38 lines counted from another element's or from a metal's Fermi level. Our marks are 25% with nine right signs in ten for each of the first two groups, and 0.5 eV for the third. By those, the first misses. Without GeO₂'s values, whose miss led us to change Ge's PAW file, the first group was 0.29 eV (26.6%) off, and the first misses. 49 more measured values have no calculated one. A measured peak's assignment to a bonding is itself often inferred, and some were measured on another shell, as Ga's and Ge's 3d. Of the shifts in the first two groups, O's 12 were 0.50 eV (32.1%) off; Ga's 6 were 0.39 eV (55%) off, too small; In's 2 were 0.20 eV (41%) off, too small; As's 2 were 0.53 eV (54%) off. As a test of the frozen core, HSE06's shifts between gas molecules were set against all-electron ΔSCF in PySCF: O 1s was, on average over 15 shifts, 0.02 eV (1%) off; Ga 2p was, on average over 2 shifts, 0.08 eV (5%) too large; In 3d was, in one shift, within 0.01 eV (1%); As 3d was, in one shift, 0.16 eV (4%) too large. In r²SCAN, a cell of twice the area moved six shifts in three clean stacks by up to 0.04 eV (4% of a shift of 1 eV), and a 4 × 4 mesh of k-points by up to 0.01. A shift between two layers includes this model's interface dipole. Its error can only be judged from the band offsets, which have the functional's own error too. In our DFT code's HSE06 its barrier for holes from In₀.₅Ga₀.₅As into amorphous Al₂O₃, as a mean over its interfaces, is 1.17 eV (44%) over one laboratory's measurement. Over this study's defects the size checks average 0.02, 0.03 and 0.07 eV at charges 0, ±1 and ±2 (about 9, 3 and 6% of the initial-state changes), though far-reaching forms have none. At ±3 and ±4, where few have one, the correction for the defect's images averages 0.4 eV (25%). No higher charge has one, so those are the least sure. ", "notes": ["A hole and its periodic images can pull an empty level under the filled ones, and the lowest state then has electrons in that level, which sudden photoemission need not put there. Where that happened or was likely, or the run didn't settle, the value is instead that of the state which direct minimisation reaches from the ground state's orbitals, with no empty bands, of which VASP warns. That is so in r²SCAN for Ga94 in charge +2.", "No value is given where the hole pulls an empty level under the filled ones, and draws electrons into it, which sudden photoemission need not do. That is so in PBEsol for Ga94 in charge +2."], "conventions": "A shift is positive where the binding energy is higher, and counts from a layer's mean line in the clean stack: O 1s from that of the amorphous Al₂O₃ and Ga 2p, In 3d and As 3d from that of the In₀.₅Ga₀.₅As. A mean line is that of the layer's regular inner atoms, with their mean initial state and the mean screening of up to three of them. A shift's initial-state part is that of the core's Kohn–Sham level in the ground state, and its final-state part is the rest, which comes from how the hole is screened. Each binding energy is calculated as a difference from the same line in a gas, and put on an absolute scale by the measured O 1s at 539.9 eV in H₂O (as given in Huang, J. Chem. Theory Comput., 20, 7990, 2024). A shift uses no measured value. The valence edge of In₀.₅Ga₀.₅As is its bulk's, at the layer's middle in the clean stack, in each functional's own bands, and a crystal's includes spin–orbit coupling. Its distance from this cell's last filled level is our DFT code's, with r²SCAN's for PBEsol. A measurement from the Fermi level is higher by that level's height over the edge. An IAO charge is an atom's charge in our DFT code's intrinsic atomic orbitals, in HSE06, without the hole. Atoms keep their numbers in the clean stack. A depth counts from the plane that divides two layers, which an interface's own atoms can lie on either side of. Interface 1 is the upper As-terminated (001) face of In₀.₅Ga₀.₅As under Al₂O₃. Interface 2 is the lower As-terminated (001) face of In₀.₅Ga₀.₅As under Al₂O₃. Added atoms follow the last. A change is an atom's binding energy with the defect, less its own in the clean stack. Places in Å count from the defect's centre, with z across the layers. In the model of the images the defect is three Gaussian charges of either sign, at that centre and 4 Å above and below it, which add up to its own and are fitted to the far atoms' levels.", "mean_lines_of_the_clean_stack": [{"line": "In 3d", "layer": "In₀.₅Ga₀.₅As", "inner_atoms": 16, "of_which_a_hole_counts_in_the_mean": 1, "shift_eV": "the zero", "In 3d binding energy from the valence edge of In₀.₅Ga₀.₅As, less that of gaseous InCl₃ from the vacuum, eV": {"HSE06": -9.48, "r²SCAN": -9.26, "PBEsol": -9.01}, "standard_deviation_of_their_initial_state_shifts_in_PBEsol_eV": 0.03, "slope_of_the_layer's_initial_state_shifts_along_z_in_PBEsol_eV_per_nm": 0.02, "part of the line that is screening by the other layers, in the continuum model, eV": 0.02}, {"line": "Ga 2p", "layer": "In₀.₅Ga₀.₅As", "inner_atoms": 16, "of_which_a_hole_counts_in_the_mean": 1, "shift_eV": "the zero", "Ga 2p binding energy from the valence edge of In₀.₅Ga₀.₅As, less that of gaseous GaCl₃ from the vacuum, eV": {"HSE06": -9.56, "r²SCAN": -9.34, "PBEsol": -9.07}, "standard_deviation_of_their_initial_state_shifts_in_PBEsol_eV": 0.04, "slope_of_the_layer's_initial_state_shifts_along_z_in_PBEsol_eV_per_nm": 0.02, "part of the line that is screening by the other layers, in the continuum model, eV": 0.02}, {"line": "As 3d", "layer": "In₀.₅Ga₀.₅As", "inner_atoms": 40, "of_which_a_hole_counts_in_the_mean": 1, "shift_eV": "the zero", "As 3d binding energy from the valence edge of In₀.₅Ga₀.₅As, less that of gaseous AsH₃ from the vacuum, eV": {"HSE06": -8.48, "r²SCAN": -8.38, "PBEsol": -8.05}, "standard_deviation_of_their_initial_state_shifts_in_PBEsol_eV": 0.08, "slope_of_the_layer's_initial_state_shifts_along_z_in_PBEsol_eV_per_nm": 0.02, "part of the line that is screening by the other layers, in the continuum model, eV": 0.02}, {"line": "O 1s", "layer": "amorphous Al₂O₃", "inner_atoms": 44, "of_which_a_hole_counts_in_the_mean": 3, "shift_eV": "the zero", "O 1s binding energy from the valence edge of In₀.₅Ga₀.₅As, eV": {"HSE06": 532.14, "r²SCAN": 532.39, "PBEsol": 532.46}, "standard_deviation_of_their_initial_state_shifts_in_PBEsol_eV": 0.48, "slope_of_the_layer's_initial_state_shifts_along_z_in_PBEsol_eV_per_nm": -0.28, "part of the line that is screening by the other layers, in the continuum model, eV": -0.17}], "the_same_atoms_in_the_clean_stack": [{"atom": "Ga94", "place": "2.4 Å into the In₀.₅Ga₀.₅As from interface 1", "bonds_angstrom": {"As101": 2.46, "As85": 2.475, "As86": 2.515, "As102": 2.704}, "iao_charge": 0.15, "Ga 2p shift, eV": {"HSE06": 0.4, "r²SCAN": 0.36, "PBEsol": 0.31}, "parts_of_PBEsol's_shift_eV": {"final_state": 0.05}}, {"atom": "In77", "place": "5.3 Å into the In₀.₅Ga₀.₅As from interface 1", "bonds_angstrom": {"As82": 2.607, "As69": 2.624, "As66": 2.642, "As85": 2.656}, "iao_charge": 0.24, "In 3d shift, eV": {"HSE06": 0.03, "r²SCAN": 0.04, "PBEsol": 0.04}, "parts_of_PBEsol's_shift_eV": {"initial_state": 0.03, "final_state": 0.01}}, {"atom": "As88", "place": "4.0 Å into the In₀.₅Ga₀.₅As from interface 1", "bonds_angstrom": {"Ga80": 2.436, "Ga96": 2.485, "In91": 2.613, "In75": 2.646}, "iao_charge": -0.17, "As 3d shift, eV": {"HSE06": -0.01, "r²SCAN": -0.01, "PBEsol": -0.01}, "parts_of_PBEsol's_shift_eV": {"initial_state": -0.04, "final_state": 0.03}}], "with_the_defect": [{"charge": "+2", "net_spin_moment_mu_B": 0, "Fermi levels at which our DFT code's HSE06 has it lowest of the charges that stayed at the defect, in eV over the valence edge of In₀.₅Ga₀.₅As where that layer comes nearest, in a gap of 0.52 eV": [0.0], "place": "3.0 Å into the In₀.₅Ga₀.₅As from interface 1", "new_bonds_angstrom": {"Ga94–O248": 1.93, "In95–O248": 2.45, "O248–H249": 0.97}, "broken_bonds_angstrom": {"Al184–O214": 2.61}, "atoms_with_a_hole": [{"atom": "O248", "which": "added", "place": "2.9 Å into the In₀.₅Ga₀.₅As from interface 1", "bonds_angstrom": {"H249": 0.967, "Ga94": 1.931, "In95": 2.454}, "bond_angles_degrees": [104, 107, 136], "iao_charge": -0.75, "O 1s shift, eV": {"HSE06": -0.34, "r²SCAN": -0.41, "PBEsol": -0.48}, "parts_of_PBEsol's_shift_eV": {"initial_state": 0.59, "final_state": -1.07}}, {"atom": "Ga94", "which": "bonded to the added O", "place": "2.1 Å into the In₀.₅Ga₀.₅As from interface 1", "bonds_angstrom": {"O248": 1.931, "As101": 2.433, "As102": 2.595, "As86": 2.609}, "iao_charge": 0.44, "Ga 2p shift, eV": {"HSE06": 1.15, "r²SCAN": 1.07}, "change_eV": {"HSE06": 0.75, "r²SCAN": 0.71}}, {"atom": "In77", "which": "4.2 Å from the defect's centre", "place": "5.7 Å into the In₀.₅Ga₀.₅As from interface 1", "bonds_angstrom": {"As82": 2.551, "As69": 2.559, "As66": 2.563}, "bond_angles_degrees": [113, 119, 120], "iao_charge": 0.39, "In 3d shift, eV": {"HSE06": 0.97, "r²SCAN": 0.88, "PBEsol": 0.78}, "parts_of_PBEsol's_shift_eV": {"initial_state": 0.86, "final_state": -0.08}, "change_eV": {"HSE06": 0.94, "r²SCAN": 0.85, "PBEsol": 0.74}, "parts_of_PBEsol's_change_eV": {"initial_state": 0.83, "final_state": -0.09}}, {"atom": "As88", "which": "3.2 Å from the defect's centre", "place": "4.0 Å into the In₀.₅Ga₀.₅As from interface 1", "bonds_angstrom": {"Ga80": 2.399, "Ga96": 2.502, "In91": 2.643, "In75": 2.721}, "iao_charge": -0.21, "As 3d shift, eV": {"HSE06": 0.64, "r²SCAN": 0.62, "PBEsol": 0.54}, "parts_of_PBEsol's_shift_eV": {"initial_state": 0.57, "final_state": -0.03}, "change_eV": {"HSE06": 0.65, "r²SCAN": 0.62, "PBEsol": 0.56}, "parts_of_PBEsol's_change_eV": {"initial_state": 0.61, "final_state": -0.05}}], "near_atoms_angstrom": {"O248": [-0.3, -0.35, 0.16], "H249": [0.3, 0.35, -0.16], "Ga94": [0.81, -1.75, 0.89], "In95": [-2.3, 0.88, 0.87], "As88": [2.08, 2.29, -0.97], "As102": [2.22, -0.24, 2.46], "Ga80": [1.13, 1.23, -2.9], "As103": [-1.23, 3.18, 1.66], "In91": [3.72, 0.99, 0.65], "As98": [-3.25, -1.33, 1.86], "As101": [-0.54, -3.42, 2.03], "As86": [2.21, -3.32, -0.65], "Ga96": [0.92, 4.01, 0.43], "In77": [-2.38, -2.25, -2.68], "O246": [-0.92, 1.13, 3.99], "Al114": [0.83, 0.95, 4.17], "As84": [-3.73, 2.26, -0.94], "As70": [2.29, -0.6, -3.89], "As71": [-0.57, 2.54, -3.96]}, "PBEsol's initial-state changes of the near atoms' lines, with no hole, eV": {"Ga94 2p": 0.41, "In95 3d": 0.68, "As88 3d": 0.61, "As102 3d": 0.45, "Ga80 2p": 0.9, "As103 3d": 0.49, "In91 3d": 0.48, "As98 3d": 0.42, "As101 3d": 0.42, "As86 3d": 0.47, "Ga96 2p": 0.45, "In77 3d": 0.83, "O246 1s": 0.38, "Al114 2p": 0.33, "As84 3d": 0.46, "As70 3d": 0.54}}, {"charge": "0", "net_spin_moment_mu_B": 0, "place": "4.4 Å into the In₀.₅Ga₀.₅As from interface 1", "new_bonds_angstrom": {"In77–O248": 2.25, "Ga80–O248": 1.95, "O248–H249": 0.99}, "broken_bonds_angstrom": {"Al184–O214": 2.55}, "atoms_with_a_hole": [{"atom": "O248", "which": "added", "place": "4.9 Å into the In₀.₅Ga₀.₅As from interface 1", "bonds_angstrom": {"H249": 0.988, "Ga80": 1.95, "In77": 2.247}, "bond_angles_degrees": [104, 105, 135], "iao_charge": -0.74, "O 1s shift, eV": {"HSE06": -1.49, "r²SCAN": -1.51, "PBEsol": -1.38}, "parts_of_PBEsol's_shift_eV": {"initial_state": 0.02, "final_state": -1.4}}, {"atom": "Ga94", "which": "2.7 Å from the defect's centre", "place": "2.4 Å into the In₀.₅Ga₀.₅As from interface 1", "bonds_angstrom": {"As101": 2.566, "As86": 2.722, "As102": 2.814}, "bond_angles_degrees": [91, 102, 109], "iao_charge": -0.12, "Ga 2p shift, eV": {"HSE06": -0.41, "r²SCAN": -0.43, "PBEsol": -0.35}, "parts_of_PBEsol's_shift_eV": {"initial_state": -0.56, "final_state": 0.21}, "change_eV": {"HSE06": -0.82, "r²SCAN": -0.79, "PBEsol": -0.65}, "parts_of_PBEsol's_change_eV": {"initial_state": -0.82, "final_state": 0.17}}, {"atom": "In77", "which": "bonded to the added O", "place": "5.5 Å into the In₀.₅Ga₀.₅As from interface 1", "bonds_angstrom": {"O248": 2.247, "As66": 2.594, "As69": 2.6, "As82": 2.655}, "iao_charge": 0.47, "In 3d shift, eV": {"HSE06": 0.39, "r²SCAN": 0.37, "PBEsol": 0.31}, "parts_of_PBEsol's_shift_eV": {"initial_state": 0.2, "final_state": 0.11}, "change_eV": {"HSE06": 0.36, "r²SCAN": 0.33, "PBEsol": 0.27}, "parts_of_PBEsol's_change_eV": {"initial_state": 0.16, "final_state": 0.11}}, {"atom": "As88", "which": "3.6 Å from the defect's centre", "place": "4.0 Å into the In₀.₅Ga₀.₅As from interface 1", "bonds_angstrom": {"Ga96": 2.479, "Ga80": 2.482, "In91": 2.635, "In75": 2.703}, "iao_charge": -0.18, "As 3d shift, eV": {"HSE06": 0.04, "r²SCAN": 0.04, "PBEsol": 0.02}, "parts_of_PBEsol's_shift_eV": {"initial_state": 0.02, "final_state": 0.0}, "change_eV": {"HSE06": 0.05, "r²SCAN": 0.05, "PBEsol": 0.04}, "parts_of_PBEsol's_change_eV": {"initial_state": 0.06, "final_state": -0.02}}], "near_atoms_angstrom": {"O248": [-0.19, 0.15, -0.43], "H249": [0.19, -0.15, 0.43], "Ga80": [1.23, 1.21, -1.23], "In77": [-1.5, -1.55, -1.11], "Ga94": [1.22, -1.29, 2.02], "In95": [-2.07, 1.43, 2.33], "As88": [2.56, 2.53, 0.39], "As70": [2.79, -0.28, -2.42], "As71": [-0.02, 2.83, -2.54], "As69": [0.13, -3.07, -2.43], "As66": [-3.22, -0.17, -2.48], "As86": [2.78, -3.12, 0.75], "As84": [-3.29, 2.68, 0.41], "As98": [-2.67, -0.92, 3.25], "In63": [-1.61, 1.3, -3.93], "Ga62": [1.46, -1.66, -3.96], "In79": [-1.52, 4.21, -0.87], "As101": [0.1, -3.14, 3.39], "As102": [2.78, 0.04, 3.95]}, "PBEsol's initial-state changes of the near atoms' lines, with no hole, eV": {"Ga80 2p": -0.04, "In77 3d": 0.16, "Ga94 2p": -0.82, "In95 3d": 0.38, "As88 3d": 0.06, "As70 3d": -0.03, "As71 3d": -0.03, "As69 3d": 0.04, "As66 3d": 0.01, "As86 3d": -0.27, "As84 3d": 0.09, "As98 3d": 0.16, "In63 3d": 0.02, "Ga62 2p": -0.01, "In79 3d": 0.03, "As101 3d": -0.29, "As102 3d": -0.39}}], "agreement_of_the_functionals_on_the_changes": {"margin": 0.1, "all methods": {"on_each_atom's_sign": {"agree": 5, "disagree": 0, "too_close_to_tell": 1}, "on_each_pair's_order": {"agree": 14, "disagree": 0, "too_close_to_tell": 1}}, "r²SCAN against HSE06": {"on_each_atom's_sign": {"agree": 5, "disagree": 0, "too_close_to_tell": 1}, "on_each_pair's_order": {"agree": 14, "disagree": 0, "too_close_to_tell": 1}, "mean_difference": -0.0267, "mean_absolute_difference_as_percent_of_the_mean_size": 6.2, "mean_absolute_difference_in_changes_between_atoms_as_percent_of_their_mean_size": 6.4}, "PBEsol against HSE06": {"on_each_atom's_sign": {"agree": 4, "disagree": 0, "too_close_to_tell": 1}, "on_each_pair's_order": {"agree": 10, "disagree": 0}, "mean_difference": -0.044, "mean_absolute_difference_as_percent_of_the_mean_size": 19.9, "mean_absolute_difference_in_changes_between_atoms_as_percent_of_their_mean_size": 19.9}}, "median minutes for one hole on 32 CPUs, with each functional starting from the last one's orbitals": {"PBEsol": 5.8, "r²SCAN": 7.5, "HSE06": 40.7}, "run_times": ["single points of the ground state in VASP, in PBEsol, then r²SCAN, then HSE06, 3 runs (247 to 248 atoms): 3,865 to 4,898 s each on 32 vCPUs (AMD EPYC).", "single points with a core hole in VASP, in PBEsol, then r²SCAN, then HSE06, 17 runs (247 to 248 atoms): 2,024 to 4,973 s each on 32 vCPUs (AMD EPYC, Intel Xeon).", "single points with a core hole and no empty bands in VASP, from PBEsol's ground state, in PBEsol, then r²SCAN (248 atoms): 1,176 s on 32 vCPUs (Intel Xeon)."]}